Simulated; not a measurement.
{"film": "amorphous In–Zn oxide (In:Zn = 1:3)", "defect": "an oxygen vacancy", "method": "Plane-wave PAW DFT in VASP 6.6.1, with the potentials In_d, Ga_d_GW, Zn, O and H, at 450 eV, in a periodic amorphous cell of about 72 metal atoms, made self-consistent at the one k-point (¼, ¼, ¼). Each run begins with a rough one in PBEsol, which in a charged cell gives a BRMIX warning, as it starts from neutral atoms. Every run is a single point at a structure that r²SCAN relaxed in our DFT code, in a cell that a learned potential had quenched. A defect's structure is a minimum from a search about one site. It needn't be the lowest there, nor its charge the stable one. The cell has one defect for about 100 O, and a uniform background cancels any charge. Its O are matched to the perfect film's by the least movement, which also names any vacant site, and a distance from the defect is from the nearest of that site and its H. r²SCAN and LAK are meta-GGAs, and HSE06 is a screened hybrid. A hyperfine coupling, as ESR or ENDOR sees it, is between the cell's one unpaired electron and a nucleus, with the atoms at rest, scalar relativity and no spin–orbit coupling. It has an isotropic (Fermi contact) part and a dipolar one, and its principal values include both. The core's polarisation is included for O, and left out for the metals. The nuclear g-factors are 5.586 for ¹H, −0.758 for ¹⁷O, 1.231 for ¹¹⁵In, 1.344 for ⁶⁹Ga and 0.350 for ⁶⁷Zn, from PySCF's table. An atom's spin is that within its own sphere, so the atoms' spins add up to less than one, and H's small sphere holds only about 37% of a neutral H atom's. The spread is the share of the atoms over which the spin lies, by the participation ratio of their spins' sizes. The pattern's standard deviation is that in field of all the ESR lines together, resolved splittings included, from the couplings of all the cell's In, Ga and H, taken as those isotopes, over all directions, at a g of 2 and in a much greater field. It isn't one line's width, and where one nucleus gives most of it, ESR may see separate lines. In, Ga and Zn count as bonded to O within 2.65, 2.35 and 2.5 Å, and to H within 2.45, 2.2 and 2.25, and H to O within 1.3. Sites with no such form, which can be most of them, give no value. Two sites that lead to one form count once, and a quantity is over those that have it in all its methods.", "film's_making": "The film is modelled by 7 cubic, periodic and stoichiometric cells of 153 atoms, with no surface and no hydrogen of their own. A learned potential cooled each from a melt, at 30 K/ps from 1,900 to 700 K, at no pressure. Most compositions were cooled more slowly, but those like this one then tend to crystallise. 3 more of this film's cells were dropped for beginning to crystallise. r²SCAN relaxed the cells to zero pressure, though a cube keeps a shear stress of about 1 GPa, and aged them: it put a vacancy (neutral, and +2) or a proton at each O, or a hydride beside each metal atom, relaxed, undid that and relaxed again, and kept any form that was over 0.04 eV lower with no O–O or metal–metal bond. A wider search can still find lower ones. A sputtered or ALD film isn't made so, and its structure may differ.", "known_errors": "Such a form is almost never the stable one, and many sites have none. Of about 2,100, 99% lay over the mean of the two neighbouring charges in HSE06, and a neutral H atom by 1.7 to 3.2 eV. In eight small radicals in r²SCAN, each element's largest principal values were on average within 3% of those of PySCF with all electrons. In another, whose spin lies in a p orbital of O, r²SCAN's isotropic part there was 50% too large, and HSE06's 4%. At a Zn with spin in its d shell, the core's term that is left out can exceed the isotropic coupling. In six defects' cells in r²SCAN, four k-points moved the largest isotropic coupling by at most 3%, though in three the gap closed, so a larger cell, which wasn't tried, might not hold the electron so. LAK's and HSE06's values are at r²SCAN's structure, and would differ at their own. No second code has repeated a film.", "lab_check": "Against the largest principal values at ten nuclei, of interstitial Zn in ZnSe, H in CaF₂, muonium in MgO and the radicals ZnH, GaO and InO, HSE06's median miss was 5%, with eight within 30%, which passes our bars of 15% and three quarters. r²SCAN's was 5%, and LAK's 6%. But the only Ga and In among them, in GaO and InO, were 46 and 68% too small in HSE06, 30 and 44% in r²SCAN, and 10 and 12% in LAK. We found no measured coupling of a vacancy, or in a film.", "summary_of": "Hyperfine couplings", "density_g/cm³": 6.03, "cells": 7, "the standard deviation of the whole ESR pattern at charge +1, in mT": {"values": 16, "how_many_of_those_are_of_a_form_that": {"is shallow in r²SCAN, and may ionise in a larger cell": 15, "relaxes to another structure in HSE06, and ionises": 1, "lies over another that a wider search found at its site": 1}, "mean": {"r²SCAN": 136.6, "LAK": 140.0, "HSE06": 150.8}, "standard_deviation": {"r²SCAN": 145.1, "LAK": 160.3, "HSE06": 163.6}, "least": {"r²SCAN": 12.7, "LAK": 9.0, "HSE06": 10.9}, "most": {"r²SCAN": 410.9, "LAK": 437.5, "HSE06": 450.7}}, "¹¹⁵In's isotropic coupling at the metal with the most spin at charge +1, in MHz": {"values": 6, "how_many_of_those_are_of_a_form_that": {"is shallow in r²SCAN, and may ionise in a larger cell": 6}, "mean": {"r²SCAN": 2978, "LAK": 3204, "HSE06": 3333}, "standard_deviation": {"r²SCAN": 712, "LAK": 776, "HSE06": 791}, "most": {"r²SCAN": 3999, "LAK": 4260, "HSE06": 4388}}, "⁶⁷Zn's isotropic coupling at the metal with the most spin at charge +1, in MHz": {"values": 10, "how_many_of_those_are_of_a_form_that": {"is shallow in r²SCAN, and may ionise in a larger cell": 9, "relaxes to another structure in HSE06, and ionises": 1, "lies over another that a wider search found at its site": 1}, "mean": {"r²SCAN": 245, "LAK": 260, "HSE06": 261}, "standard_deviation": {"r²SCAN": 51, "LAK": 62, "HSE06": 54}, "least": {"r²SCAN": 158, "LAK": 158, "HSE06": 172}, "most": {"r²SCAN": 320, "LAK": 367, "HSE06": 353}}}